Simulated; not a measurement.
{"formula": "CaPtSi", "space_group": "P2_13", "property": "Seebeck coefficient against doping and temperature", "of": {"carriers": "holes"}, "method": {"name": "Boltzmann equation at a constant relaxation time, on HSE06's bands with spin–orbit coupling, as our own script fitted them to its levels and r²SCAN's", "program": "The DFT code and BoltzTraP2 26.3.1", "known_error": "In our tests on five undoped semimetals at 300 K, it had the wrong sign in two, and missed the measured coefficients by 8 to 79 μV/K, while it gave another, Fe₂VAl, a false gap of about 1 eV. In later tests with the DFT code on ScAs and WSi₂, whose bands overlap by over 1 eV, it had the right signs, and missed their small coefficients by up to 7 μV/K. Our only test on a doped crystal whose bands overlap by over 0.1 eV in r²SCAN was Cu₃SbSe₄, which is really a semiconductor, and there it missed measured coefficients by up to 370 μV/K."}, "notes": ["Each mass is that of one parabolic band with as many holes and the same conductivity or Seebeck coefficient. Those are of the holes alone, and count the undoped crystal's own among them.", "While one sign of carrier conducts, the coefficient depends on how the relaxation time changes with energy, and not on its length. The second set of values has scattering in proportion to the density of states, which in doped crystals missed measurements by more, nearly always falling short, and sometimes had the wrong sign. Among undoped semimetals it had the measured sign in CoSi, NbP, NbAs, TaAs and ScAs, but on r²SCAN's bands not in Fe₂VAl.", "Doping only moves the Fermi level in the static crystal's bands, which is crude at 10²¹ per cm³. Phonon drag and polarons are left out, and whether the crystal can be so doped or so heated isn't calculated."], "caution": "Some of these results are doubtful; see the notes after them.", "structure": {"cell": {"a": 6.345}, "sites": [["Ca", "4a", 0.124, 0.124, 0.124], ["Pt", "4a", 0.8295, 0.8295, 0.8295], ["Si", "4a", 0.4172, 0.4172, 0.4172]], "relaxed_in": "r²SCAN", "starting_structure": "a calculated one from the Materials Project"}, "values": {"net_doping_per_cm3": [1e+18, 1e+19, 1e+20, 1e+21], "seebeck_coefficient_microvolt_per_K": {"300 K": [7, 7, 7, 8], "600 K": [14, 14, 14, 14], "900 K": [21, 21, 21, 21]}, "seebeck_coefficient_with_scattering_by_density_of_states_microvolt_per_K": {"300 K": [4, 4, 4, 2], "600 K": [9, 9, 8, 3], "900 K": [13, 13, 12, 4]}, "conductivity_over_relaxation_time_1e18_per_ohm_m_s": {"300 K": [160, 160, 170, 190], "600 K": [160, 160, 170, 190], "900 K": [160, 170, 170, 190]}, "undoped_seebeck_coefficient_microvolt_per_K": {"300 K": 7, "600 K": 14, "900 K": 21}, "undoped_seebeck_coefficient_with_scattering_by_density_of_states_microvolt_per_K": {"300 K": 4, "600 K": 9, "900 K": 13}, "undoped_conductivity_over_relaxation_time_1e18_per_ohm_m_s": {"300 K": 160, "600 K": 160, "900 K": 160}, "undoped_carriers_of_each_sign_per_cm3": {"300 K": 1.3e+21, "600 K": 1.3e+21, "900 K": 1.3e+21}, "fermi_level_below_the_valence_band_top_eV": {"300 K": [0.87, 0.88, 0.89, 1.01], "600 K": [0.87, 0.87, 0.89, 1.01], "900 K": [0.87, 0.87, 0.89, 1.0]}, "conductivity_mass_in_electron_masses": {"300 K": [0.34, 0.34, 0.35, 0.38], "600 K": [0.35, 0.35, 0.35, 0.39], "900 K": [0.36, 0.36, 0.36, 0.4]}, "seebeck_mass_in_electron_masses": {"300 K": [0.67, 0.67, 0.68, 0.75], "600 K": [0.68, 0.68, 0.69, 0.73], "900 K": [0.69, 0.69, 0.69, 0.73]}, "highest_power_factor_over_relaxation_time_1e10_W_per_m_K2_s": {"300 K": 1.1, "600 K": 3.9, "900 K": 8.2}, "doping_at_that_power_factor_per_cm3": {"300 K": 1e+21, "600 K": 1e+21, "900 K": 1e+21}, "seebeck_coefficient_at_that_power_factor_microvolt_per_K": {"300 K": 8, "600 K": 14, "900 K": 21}, "overlap_of_these_bands_eV": 1.57}, "ground_state": {"method": "r²SCAN", "program": "dft", "energy_above_hull_meV_per_atom": 0, "magnetic_order": "none"}, "notes_on_the_results": {"notes": ["The bands are r²SCAN's, corrected by a fit to HSE06's own levels at 46 k-points. Near the edges the fit misses a point that is left out of it by about 14 meV, on average.", "The bands have an overlap of 1.57 eV, against an overlap of 1.41 eV in r²SCAN with spin–orbit coupling. A narrow gap or an overlap can change much with the method, and these results with it.", "Within 0.3 eV of their top, the valence bands have maxima at R (one valley). Near the conduction band's bottom the fit misses one of HSE06's own levels by 32 meV. Valleys with a barrier of under 15 meV between them count as one.", "BoltzTraP2 interpolated the bands from 627 k-points that symmetry leaves distinct, and misses further points in and around the overlap by about 3 meV.", "If the real crystal has a gap, even HSE06 may leave it too narrow or closed, since the structure was relaxed without one, which can move the bonds that set it.", "The undoped crystal's own electrons and holes change the coefficient by 10 μV/K or more up to 10²¹ per cm³ at 300 K, up to 10²¹ at 600 K and up to 10²¹ at 900 K, and the second set's often at heavier doping and lower temperature too. Those values hang on the overlap, and on giving electrons and holes the same relaxation time.", "The undoped values hang on the overlap, and the coefficient above all on the assumption that electrons and holes have the same relaxation time.", "The highest power factor is sought among the dopings of 10¹⁷ to 10²¹ per cm³ that give the coefficient the carriers' own sign, and leave the Fermi level within 0.5 eV of the overlap. At 300, 600 and 900 K it is still rising at one of those limits. At 300, 600 and 900 K its coefficient is under 100 μV/K in size, so the carriers' own conduction of heat would leave a poor thermoelectric.", "The remaining notes are on the crystal's structure and ground state.", "Only estimates put some other structures of this formula higher, so one may still be lower. They rest partly on a stored DFT result in the DFT code's r²SCAN+rVV10, shifted by a fit to the scale of the DFT code's r²SCAN, and partly on a structure that a learned potential relaxed, and DFT didn't."]}, "run_times": {"this_property": ["r²SCAN+SOC single point with band energies, 13 runs (12 atoms, 250 k-points): from 18 s (bands at 4 k-points) to 70 s (bands at 83 k-points) on 16 vCPUs (AMD EPYC), summing to 11 min.", "Gaussian-process model of a hybrid's correction to the bands, 4 runs: 1 to 2 s each on 4 vCPUs (Intel Xeon), summing to 7 s.", "HSE06+SOC single point with band energies, 4 runs (12 atoms, 3×3×3 k-mesh, light settings): from 7.5 min to 10 min (both of those: bands at 9 k-points) on 16 vCPUs (AMD EPYC), summing to 38 min.", "BoltzTraP2, band interpolation and Boltzmann transport (12 atoms, 24 bands, 627 irreducible k-points): 21 s on 4 vCPUs (Intel Xeon).", "BoltzTraP2, band interpolation and search for valleys (12 atoms, 24 bands, 627 irreducible k-points): 13 s on 4 vCPUs (Intel Xeon).", "Together these used 13 vCPU-hours."]}}